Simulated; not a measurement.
{"material": "amorphous SiO₂/largely crystalline HfO₂ with an oxide layer of 50% Ba and 50% Y, at 3.6×10¹⁴ cations/cm²", "family": "thinner and thicker dipole layers between amorphous silica and largely crystalline hafnia", "design": {"dopant": "Y", "codopant": "Ba", "share": 50, "cations": 4}, "added_cations_1e14_per_cm2": {"Ba": 1.81, "Y": 1.81}, "method": "Learned potentials made this structure. NEP89 quenched the two films, and PET-MAD relaxed them, and then, with every mass set to 25 u, melted the middle of the stack at 5000 K, held it at 3200 K for 4.5 ps, cooled it to 1400 K in 9 ps and then to 100 K, and relaxed it. r²SCAN at 500 eV (PAW, Γ point, dipole correction) then relaxed it for up to 12 steps, towards 0.12 eV/Å. Atoms tagged 0 stayed where the potentials put them, and those tagged 2 moved as one body. The undoped stacks' and crystalline oxides' values were calculated beforehand in the DFT code, with the same PAW files. A threshold shift is the vacuum step of a blank, which is the same stack with a layer of HfO₂, less this stack's. The blank's layer has as many cations as this one. What HSE06 adds to the blank is taken from a blank with eight. No cell was tested for whether bonds still join the silica to the hafnia.", "check_against_measurements": "At this dose the method failed its check. With La, Al and Y, mean shifts from the blank were 0.165 V off, where predicting no shift gives 0.166, though the three came out in the measured order. From the stack with no layer, which wasn't the check's zero, they were 0.05 V off. The measured values were interpolated or scaled from other doses, and the other elements and quantities are unchecked at this one. No measured shift was compared for Ba. Measured with Y alone, in other stacks: −0.14 V for 0.1 nm of its oxide, and −0.22 V for 0.7 nm (Zheng et al., IEEE Transactions on Electron Devices, 2022).", "limits": "There is no silicon channel, gate metal or fixed charge, and the layer was put at the interface by hand. The potentials have no explicit long-range electrostatics. PET-MAD's energies favour large dipoles more than r²SCAN's do, so it probably exaggerates differences between layers. The slab's free faces can set its gap. The melt's height is fixed by an assumed volume for each oxide, which the added thickness mostly repeats.", "note": "This is one small glass. Its step scatters from glass to glass by 0.6 to 1.2 V, depending on the layer, so only the mean of many is a prediction. A state's shares are as the DFT code divides it among the atoms, and another division would give other shares.", "zero_of_the_shifts": "The blank only adds HfO₂ to HfO₂, which should shift nothing, yet its vacuum step lies 0.21 ± 0.05 V from that of the stack with no layer, for an unknown cause. So the zero of these shifts is unsure by about that much, and those from the blank were mostly more negative than the measured ones.", "threshold_shift_of_all_cells_V": {"mean": -0.535, "standard_error": 0.074, "cells": 128, "mean_from_the_stack_with_no_layer": -0.322}, "r2SCAN": {"vacuum_step_hafnia_less_silica_eV": -0.715, "slab_gap_eV": 4.324, "highest_filled_state_shares": {"O": 0.92, "Si": 0.04, "Hf": 0.0, "Ba": 0.04, "Y": 0.0}, "lowest_empty_state_shares": {"O": 0.43, "Si": 0.03, "Hf": 0.52, "Ba": 0.01, "Y": 0.01}, "threshold_shift_V": -0.272, "largest_force_left_eV_per_angstrom": 0.63, "dopants": {"Ba": {"effective_coordination_number": 6.02, "oxygen_bond_angstrom": 2.748, "share_of_its_oxygens_on_Si": 0.67, "share_of_its_oxygens_on_Hf": 0.33}, "Y": {"effective_coordination_number": 6.25, "oxygen_bond_angstrom": 2.326, "share_of_its_oxygens_on_Si": 0.5, "share_of_its_oxygens_on_Hf": 0.64}}, "Si_O_Si_bridges": 40, "oxygens_on_one_Si": 16, "O_O_bonds": 0}, "structure_from_the_learned_potentials": {"cell_angstrom": [10.5, 10.5, 28.0], "elements": "O O O O O O Si O O O O Si O Si O O O O O O Si Si O O O Si O O Si Si O O Si O O O Si Si O O O Si O Si O Si O O O O O Si Si Si O O Si Si O Si O Si O Si O O O Si O O O Si O O O Hf O O O Hf Hf Hf O O O Hf Hf O O O O O O O O O O O Hf O O Hf O Hf O Hf O O Hf Hf O O Hf O O Hf Hf Hf O O O O O Hf Hf Hf O O O O O O Hf O O O Hf Hf O O Hf Hf O O O O Ba Y Y Ba O O O", "tags": "100011010110110101000100011010111101001101001011100110001101101100100010121122221211212212122221111112212112212121122112222121111212211211122212111111111", "positions_angstrom": [[2.691, 6.17, 16.986], [0.661, 9.747, 8.209], [6.392, 0.08, 5.944], [7.056, 6.276, 7.834], [7.316, 3.022, 11.569], [3.684, 5.388, 9.626], [3.548, 4.322, 8.456], [2.473, 10.244, 14.123], [1.014, 5.761, 5.586], [2.173, 8.233, 9.691], [9.12, 9.558, 17.759], [2.032, 4.522, 5.885], [5.688, 9.494, 13.058], [6.11, 9.984, 9.798], [0.21, 8.219, 6.091], [8.521, 2.029, 9.48], [8.786, 9.761, 6.934], [1.308, 6.01, 10.452], [6.623, 9.384, 8.359], [3.448, 2.837, 9.104], [7.683, 5.137, 8.765], [5.172, 6.458, 12.366], [4.848, 4.446, 7.487], [6.923, 8.059, 6.009], [3.56, 4.6, 5.234], [0.775, 7.265, 9.412], [2.736, 4.4, 11.962], [0.083, 6.417, 7.998], [3.067, 9.551, 10.133], [8.781, 2.547, 7.959], [7.263, 9.597, 10.901], [1.802, 4.473, 14.518], [1.761, 0.572, 12.801], [3.678, 6.794, 11.754], [0.452, 0.403, 5.831], [2.105, 2.155, 13.036], [10.4, 6.648, 6.388], [6.131, 1.59, 6.512], [10.314, 6.98, 14.172], [8.254, 8.43, 13.081], [1.228, 3.154, 5.436], [1.688, 3.762, 13.053], [7.602, 1.926, 7.071], [0.953, 1.858, 6.397], [10.054, 7.722, 10.348], [5.069, 4.354, 5.88], [8.068, 5.444, 10.342], [4.698, 9.294, 10.228], [6.587, 3.83, 9.266], [2.431, 1.623, 7.007], [10.278, 2.245, 7.452], [1.7, 9.211, 15.216], [7.017, 2.472, 10.061], [3.51, 1.493, 8.199], [5.62, 2.829, 5.56], [5.017, 1.381, 7.665], [6.89, 8.759, 12.277], [2.826, 5.645, 10.964], [8.871, 6.285, 5.901], [7.251, 4.68, 11.678], [2.516, 10.249, 11.526], [7.275, 6.494, 6.243], [6.315, 7.367, 11.663], [4.005, 5.547, 17.71], [2.263, 4.556, 7.497], [8.531, 4.134, 7.827], [6.109, 1.136, 9.973], [10.399, 9.663, 6.764], [6.222, 5.468, 5.488], [3.064, 0.186, 9.008], [5.058, 6.866, 13.919], [7.186, 9.444, 6.824], [0.173, 9.721, 15.381], [4.087, 10.194, 22.754], [3.929, 8.88, 18.601], [9.529, 7.739, 18.518], [9.324, 2.547, 20.753], [7.584, 7.754, 22.709], [7.59, 10.196, 22.757], [5.835, 3.795, 22.337], [2.28, 2.663, 18.632], [7.586, 1.136, 21.232], [2.192, 9.388, 16.787], [9.715, 4.91, 16.1], [4.085, 2.501, 22.704], [8.966, 8.542, 14.995], [4.09, 6.381, 21.231], [9.337, 0.017, 20.943], [7.934, 10.209, 15.322], [4.084, 4.944, 22.762], [9.44, 1.562, 17.021], [2.33, 2.541, 20.752], [0.59, 4.941, 22.766], [9.332, 7.795, 20.751], [5.839, 0.018, 20.94], [7.652, 6.875, 19.018], [7.675, 1.453, 19.035], [0.73, 9.145, 18.936], [0.839, 5.945, 15.587], [0.684, 3.772, 18.363], [0.552, 1.345, 19.134], [5.839, 9.046, 22.329], [5.832, 2.544, 20.749], [9.432, 2.831, 18.617], [7.585, 4.946, 22.766], [7.567, 0.307, 17.173], [8.165, 7.313, 16.318], [0.58, 2.499, 22.707], [9.334, 3.796, 22.341], [5.785, 7.719, 18.635], [5.838, 5.265, 20.947], [3.885, 3.964, 18.049], [7.587, 6.384, 21.237], [3.96, 6.442, 19.117], [4.681, 9.408, 15.842], [2.34, 9.043, 22.329], [0.59, 6.378, 21.234], [4.104, 0.028, 17.439], [5.669, 4.982, 11.904], [2.346, 7.79, 20.745], [7.579, 2.503, 22.709], [4.094, 7.752, 22.702], [9.338, 5.269, 20.954], [2.114, 7.761, 18.446], [4.086, 1.132, 21.229], [7.776, 5.282, 16.632], [5.738, 1.28, 16.998], [6.392, 9.412, 18.002], [2.318, 1.274, 17.2], [0.595, 7.749, 22.701], [4.077, 1.393, 19.108], [2.338, 5.263, 20.944], [9.338, 9.048, 22.334], [7.097, 3.992, 15.486], [8.159, 5.168, 12.871], [0.588, 10.19, 22.76], [4.26, 8.667, 14.181], [0.457, 0.065, 17.536], [0.592, 6.558, 19.205], [2.335, 0.015, 20.94], [0.586, 1.131, 21.234], [2.336, 3.795, 22.337], [2.317, 7.828, 14.679], [5.839, 7.794, 20.745], [0.188, 4.127, 12.554], [7.856, 4.062, 18.279], [9.904, 10.278, 10.348], [9.893, 6.214, 12.136], [5.904, 2.8, 18.528], [8.935, 2.799, 14.248], [0.203, 0.396, 12.673], [5.524, 6.031, 17.281], [0.372, 7.436, 16.94]]}, "structure_after_r2SCAN": {"cell_angstrom": [10.5, 10.5, 28.0], "elements": "O O O O O O Si O O O O Si O Si O O O O O O Si Si O O O Si O O Si Si O O Si O O O Si Si O O O Si O Si O Si O O O O O Si Si Si O O Si Si O Si O Si O Si O O O Si O O O Si O O O Hf O O O Hf Hf Hf O O O Hf Hf O O O O O O O O O O O Hf O O Hf O Hf O Hf O O Hf Hf O O Hf O O Hf Hf Hf O O O O O Hf Hf Hf O O O O O O Hf O O O Hf Hf O O Hf Hf O O O O Ba Y Y Ba O O O", "tags": "100011010110110101000100011010111101001101001011100110001101101100100010121122221211212212122221111112212112212121122112222121111212211211122212111111111", "positions_angstrom": [[2.68, 6.252, 16.552], [0.661, 9.747, 8.209], [6.392, 0.08, 5.944], [7.056, 6.276, 7.834], [7.355, 2.962, 11.549], [3.693, 5.415, 9.589], [3.548, 4.322, 8.456], [2.742, 10.377, 13.98], [1.014, 5.761, 5.586], [2.221, 8.192, 9.567], [9.276, 9.568, 17.027], [2.032, 4.522, 5.885], [5.87, 9.329, 13.086], [6.13, 9.969, 9.8], [0.21, 8.219, 6.091], [8.521, 2.007, 9.466], [8.786, 9.761, 6.934], [1.329, 6.044, 10.417], [6.623, 9.384, 8.359], [3.448, 2.837, 9.104], [7.683, 5.137, 8.765], [5.266, 6.406, 12.202], [4.848, 4.446, 7.487], [6.923, 8.059, 6.009], [3.56, 4.6, 5.234], [0.788, 7.281, 9.368], [2.779, 4.554, 11.983], [0.083, 6.417, 7.998], [3.098, 9.499, 10.066], [8.781, 2.547, 7.959], [7.312, 9.607, 10.878], [1.713, 4.294, 14.45], [1.933, 0.627, 12.676], [3.791, 6.871, 11.644], [0.452, 0.403, 5.831], [2.336, 2.2, 12.776], [10.4, 6.648, 6.388], [6.131, 1.59, 6.512], [10.423, 6.79, 14.0], [8.461, 8.277, 12.902], [1.228, 3.154, 5.436], [1.712, 3.728, 12.913], [7.602, 1.926, 7.071], [0.953, 1.858, 6.397], [10.075, 7.751, 10.3], [5.069, 4.354, 5.88], [8.133, 5.404, 10.324], [4.725, 9.261, 10.194], [6.598, 3.823, 9.276], [2.431, 1.623, 7.007], [10.278, 2.245, 7.452], [1.879, 9.237, 14.834], [7.016, 2.442, 10.043], [3.51, 1.493, 8.199], [5.62, 2.829, 5.56], [5.017, 1.381, 7.665], [7.052, 8.664, 12.208], [2.856, 5.738, 10.924], [8.871, 6.285, 5.901], [7.286, 4.619, 11.624], [2.509, 10.167, 11.431], [7.275, 6.494, 6.243], [6.433, 7.309, 11.535], [4.023, 5.637, 17.229], [2.263, 4.556, 7.497], [8.531, 4.134, 7.827], [6.096, 1.12, 9.966], [10.399, 9.663, 6.764], [6.222, 5.468, 5.488], [3.064, 0.186, 9.008], [5.235, 6.636, 13.802], [7.186, 9.444, 6.824], [0.375, 9.777, 14.957], [4.143, 10.28, 22.219], [4.017, 9.089, 18.371], [9.509, 7.825, 18.034], [9.38, 2.634, 20.218], [7.64, 7.84, 22.174], [7.646, 10.283, 22.222], [5.891, 3.881, 21.802], [2.348, 2.757, 18.111], [7.642, 1.223, 20.697], [2.334, 9.375, 16.423], [9.526, 4.781, 15.938], [4.141, 2.587, 22.169], [9.189, 8.527, 14.866], [4.146, 6.468, 20.696], [9.393, 0.104, 20.408], [8.062, 10.192, 14.851], [4.14, 5.031, 22.227], [9.544, 1.634, 16.505], [2.386, 2.627, 20.216], [0.646, 5.027, 22.231], [9.388, 7.881, 20.216], [5.895, 0.104, 20.404], [7.649, 6.828, 18.502], [7.795, 1.568, 18.438], [0.749, 9.264, 18.46], [0.732, 5.74, 15.502], [0.807, 3.905, 17.728], [0.614, 1.494, 18.608], [5.895, 9.133, 21.794], [5.888, 2.631, 20.214], [9.511, 2.966, 18.1], [7.641, 5.032, 22.231], [7.663, 0.354, 16.696], [8.204, 7.312, 16.092], [0.636, 2.585, 22.172], [9.39, 3.882, 21.806], [5.808, 7.924, 18.06], [5.894, 5.352, 20.412], [3.93, 4.056, 17.556], [7.643, 6.471, 20.702], [3.985, 6.566, 18.596], [4.994, 8.832, 16.021], [2.396, 9.13, 21.794], [0.646, 6.465, 20.699], [4.084, 0.104, 17.048], [5.699, 4.922, 11.732], [2.402, 7.876, 20.21], [7.635, 2.589, 22.174], [4.15, 7.838, 22.167], [9.394, 5.355, 20.419], [2.181, 7.889, 18.051], [4.142, 1.218, 20.694], [7.667, 5.336, 16.594], [5.741, 1.098, 16.478], [6.855, 9.502, 17.908], [2.357, 1.33, 16.683], [0.651, 7.836, 22.166], [4.115, 1.484, 18.563], [2.394, 5.349, 20.409], [9.394, 9.134, 21.799], [6.86, 3.753, 15.893], [8.153, 5.082, 12.858], [0.644, 10.276, 22.225], [4.524, 8.411, 14.229], [0.544, 0.166, 17.04], [0.626, 6.663, 18.661], [2.391, 0.101, 20.405], [0.642, 1.217, 20.699], [2.392, 3.881, 21.802], [2.493, 7.892, 14.249], [5.895, 7.88, 20.21], [0.213, 4.021, 12.368], [7.953, 4.217, 18.215], [9.972, 10.314, 10.375], [9.885, 6.174, 12.015], [6.013, 2.87, 17.855], [8.943, 2.703, 14.042], [0.354, 0.549, 12.608], [5.533, 6.115, 16.786], [0.31, 7.539, 16.424]]}, "run_times": ["melt and quench of 2 cells with the learned potential PET-MAD, 64 runs (153 atoms): 1,870 to 5,090 s each on 4 vCPUs (AMD EPYC, Intel Xeon).", "r²SCAN relaxation, 128 runs (153 atoms): 103 to 1,250 s each on 16 vCPUs (AMD EPYC, Intel Xeon).", "HSE06 single point, 4 runs (153 atoms): 381 to 768 s each on 16 vCPUs (AMD EPYC, Intel Xeon)."]}